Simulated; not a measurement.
{"formula": "NiAuF", "space_group": "Pmn2_1", "property": "magnetic ground state among collinear orders", "method": {"name": "r²SCAN", "program": "dft", "known_error": "On oxides and halides that come out as metals without a U in our tests, it told rightly whether a magnet has a net moment or is an antiferromagnet in 25 of 44, and gave moments to 32 of 38 that have no magnetic order. Its competing phases and elements may have used one too. Put on one zero, their energies agreed within 0.13 meV per atom in nine of ten, but about one magnetic run in fifty ended in another state."}, "notes": ["The moments are spins alone, and a site's is that within a sphere whose radius is about 0.4 of its atom's shortest bond.", "The values with spin–orbit coupling rest on a further run, with no atom moved and the spins started along c. All the others leave it out.", "Without a U, r²SCAN can turn an insulating oxide or halide with moments into a metal.", "r²SCAN can give a metal moments that are too large, or that the real one lacks, and can choose the wrong order."], "caution": "Some of these results are doubtful; see the notes after them.", "structure": {"cell": {"a": 2.846, "b": 6.611, "c": 4.603}, "sites": [["Ni", "2a", 0, 0.1862, 0], ["Au", "2a", 0, 0.5701, 0.1838], ["F", "2a", 0, 0.9452, 0.7409]], "relaxed_in": "r²SCAN", "starting_structure": "a calculated one from the Alexandria database"}, "values": {"magnetic_order": "antiferromagnetic", "kind_of_order_is_decided_in_this_method": true, "net_moment_μB_per_formula_unit": 0.0, "site_moments_μB": {"Ni": [1.38, -1.38]}, "with_spin_orbit": {"sizes_of_spin_moments_μB": {"Ni": 1.38}}, "without_it_on_the_same_k_points": {"sizes_of_spin_moments_μB": {"Ni": 1.38}}, "list_of_orders": [{"order": "the ground state's order (spins opposed in none of the Ni–Ni pairs at 2.85 Å, all at 3.67 Å and all at 4.98 Å)", "energy_meV_per_magnetic_atom": -59}, {"order": "spins opposed in none of the Ni–Ni pairs at 2.85 Å, none at 3.67 Å and all at 4.98 Å", "energy_meV_per_magnetic_atom": -42}, {"order": "spins opposed in none of the Ni–Ni pairs at 2.85 Å, half at 3.67 Å and half at 4.98 Å", "energy_meV_per_magnetic_atom": -31}, {"order": "spins opposed in none of the Ni–Ni pairs at 2.85 Å, all at 3.67 Å and none at 4.98 Å", "energy_meV_per_magnetic_atom": -16.4}, {"order": "parallel spins", "energy_meV_per_magnetic_atom": 0}, {"order": "spins opposed in all of the Ni–Ni pairs at 2.85 Å, half at 3.67 Å and half at 4.98 Å", "energy_meV_per_magnetic_atom": 45}]}, "ground_state": {"method": "r²SCAN", "program": "dft", "energy_above_hull_meV_per_atom": 266}, "notes_on_the_results": {"notes": ["By their coarse meshes of k-points, the list's energies can be several meV off.", "Spins are parallel out to 2.85 Å, and opposed in all of the Ni–Ni pairs at 3.66 Å and in none at 4.60 Å. The spins form alternating (010) layers, 2.5 to 4.1 Å apart.", "This is the lowest state found from 13 collinear starts. The list's distances and energies, per Ni, are from rougher runs with fewer k-points, on the structure relaxed from parallel spins. With the two compared states relaxed and with the full k-points, this state lies 58 meV per Ni below parallel spins. The list leaves out further states, from −6.9 up."]}}